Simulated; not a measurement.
{"property": "adsorption energy", "adsorbate": "CF", "adsorbate_name": "carbon monofluoride", "adsorbate_formula": "CF", "surface": "a free monolayer of MoS₂", "series": ["Adsorption of CFx on a free monolayer of MoS₂, changing the number of F"], "definition": "The energy of the slab with one adsorbate, less those of the relaxed clean slab and the free adsorbate, so that a negative one means binding. It has no zero-point, thermal or spin–orbit term.", "method": "Plane-wave PAW DFT, with a dipole correction and Gaussian smearing of 0.01 eV, extrapolated to none. r²SCAN+rVV10 relaxed the slabs at a cutoff of 570 eV with a shifted 2×2 mesh. rev-vdW-DF2, RPBE-D3, HSE06-D3 and ωB97M-V are self-consistent single points on those structures, at 510 eV (570 for ωB97M-V). D3 is the dftd3 library's, with zero damping for RPBE and Becke–Johnson damping for HSE06. The free adsorbate is in a box, at Γ. The DFT code's cutoffs are the middle of a smooth edge, and its single points have its search for lower electronic states. Its runs with the adsorbate are spin-polarised, with the total moment held.", "slab": "The sheet has the bulk crystal's lattice, and one atom is held so that it can't drift. Its cell has 32 S and 16 Mo, and one adsorbate on one side, which is 0.72 per nm².", "search": "The learned potential PET-MAD with D3 proposed poses from 80 starts and 24 further moves. DFT took a few steps in 7 trials, and went on to relax 4. The search was for the whole molecule, and didn't look for its reactions, whose products may lie much lower. Starts were put in contact, so a barrier may lie between the gas and a structure here.", "known_errors": "Against 9 measured energies of hydrocarbons, N₂ and CO on graphite or graphene, r²SCAN+rVV10 passed our check. It missed them by 0.01 eV on average (3% of their mean), and changes between like cases by 0.02 eV (7%). The other methods' errors in the energies were 6% in rev-vdW-DF2 and 6% in RPBE-D3. None of those adsorbates had F, so this case counts as unchecked. In 76 adsorptions of molecules on silicon and, less often, its oxide and nitride, mostly weak ones, the mean differences from our values corrected to CCSD(T) were 8% (0.05 eV) for r²SCAN+rVV10, 10% for rev-vdW-DF2, 12% for ωB97M-V, 15% for RPBE-D3 and 17% for HSE06-D3. In 70 random cases, two searches that were at least as thorough as this one differed by over 0.05 eV in five (by up to 1.2 eV, or about 50%), and in a sixth only one of them found a minimum with the molecule whole. So a lower structure is missed in a few per cent or more. In 25 cases, 1.3 to 2 times the area moved the energy by 0.02 eV on average (1%), and 0.19 at most. In 27 cases on nine crystalline faces, a slab half as thick again moved it by 0.01 eV on average (1%) and 0.08 at most, but on rutile TiO₂(110) the thickness moved it by up to 0.3 eV (12%).", "adsorption_energy_eV": {"r²SCAN+rVV10": -0.62, "rev-vdW-DF2": -0.65, "RPBE-D3": -0.57, "HSE06-D3": -0.49, "ωB97M-V": 0.0}, "agreement": "The functionals disagree on the sign, which is negative only in r²SCAN+rVV10, rev-vdW-DF2, RPBE-D3 and HSE06-D3. They span 0.65 eV, or 105% of r²SCAN+rVV10's value.", "in_r²SCAN+rVV10": {"geometry": {"about": "A bond here is a distance within 0.4 Å of the sum of two covalent radii, or 0.3 Å with H.", "binding": "Its C is bonded to 1 S of the surface.", "bonds_to_the_surface": {"adsorbate C to surface S (which had bonds to 3 Mo)": {"ang": [1.85], "bond_index_ICOBI": [0.94]}}, "height_of_its_lowest_C_over_the_outermost_S_ang": 1.77, "its_most_changed_bonds_free_and_adsorbed_ang": {"C–F": [[1.275, 1.326]]}, "largest_move_in_the_slab_but_for_H_ang": {"S": 0.04}, "shortest_distance_to_its_periodic_images_ang": 11.76}, "parts_of_the_energy_eV": {"straining_the_slab": 0.03, "straining_the_adsorbate": 0.05, "joining_the_two_in_those_shapes": -0.7}, "rVV10's_term_within_the_whole_eV": -0.14, "bader_charges_e": {"net_on_the_adsorbate's_atoms": -0.16, "at_its_closest_bonds_before_and_after": {"adsorbate C": [0.68, 0.52], "surface S (which had bonds to 3 Mo)": [-0.66, -0.52]}}, "dipole_of_the_free_adsorbate_debye": 0.84, "shift_of_the_vacuum_level_on_adsorption_eV": 0.22, "moments_muB": {"free_adsorbate": 1.0, "clean_slab": 0.0, "slab_with_the_adsorbate": 1.0, "of_which_on_the_adsorbate_by_hirshfeld": 0.63, "largest_on_an_atom_of_the_slab": {"Mo": 0.12}}, "vibrations": {"about": "Harmonic and unscaled. The slab is fixed but for atoms bonded to the adsorbate (unless 6.5 or more times as heavy as their partner), so some modes are partly the slab's. The zero-point change is with all of it fixed. The adsorbed list has only modes with over 12% of their kinetic energy on the adsorbate. Modes against the surface are rough, and those under 100 cm⁻¹ aren't listed.", "free_per_cm": [1294], "adsorbed_per_cm": [1073, 500, 437, 305, 197, 114], "change_of_zero_point_energy_on_adsorption_eV": 0.04}, "structure": {"about": "In Å, from the slab's nearest atom, with z along the outward normal.", "cell_ang": [[12.693, 0.0, 0.0], [-6.346, 10.992, 0.0], [0.0, 0.0, 20.0]], "adsorbate": ["C -0.39 0.22 1.80", "F 0.58 -0.34 2.51"], "nearest_atoms_of_the_slab": ["S 0.00 0.00 0.00", "S -3.15 -0.02 0.04", "S -1.56 2.74 0.04", "Mo -1.58 0.91 -1.52", "S 1.62 -2.77 0.03", "S 3.21 -0.02 0.03", "S -1.56 -2.77 0.03", "S 1.62 2.74 0.03", "Mo 0.02 -1.87 -1.54", "Mo 1.63 0.91 -1.53"]}}, "orbital_levels_from_the_vacuum_eV": {"about": "A thin slab's edges differ from a thick crystal's, and may be those of either face. An empty level within 1.2 eV of the vacuum is left out.", "r²SCAN+rVV10": {"clean_slab_over_the_whole_zone": {"highest_filled": -6.16, "lowest_empty": -4.4}, "free_adsorbate": {"highest_filled": -5.08, "lowest_empty": -3.77}, "clean_slab_on_the_mesh": {"highest_filled": -6.19, "lowest_empty": -4.34}, "with_the_adsorbate_on_the_mesh": {"highest_filled": -5.5, "lowest_empty": -4.56, "shares_of_those_on_the_adsorbate": [0.6, 0.0]}}, "HSE06": {"clean_slab_over_the_whole_zone": {"highest_filled": -6.38, "lowest_empty": -4.23}, "free_adsorbate": {"highest_filled": -5.89, "lowest_empty": -3.22}, "clean_slab_on_the_mesh": {"highest_filled": -6.44, "lowest_empty": -4.16}, "with_the_adsorbate_on_the_mesh": {"highest_filled": -5.81, "lowest_empty": -4.44, "shares_of_those_on_the_adsorbate": [0.6, 0.01]}}}, "runs_below": "They are those on the slab with its adsorbate, and any that ran out of memory. The references' had like inputs, and are left out with their warnings. The first steps were stopped after six on purpose, which the DFT code can call a failure.", "run_times": ["search for poses with the learned potential PET-MAD-S 1.6.0 and D3 (50 atoms): 193 s on 16 vCPUs (AMD EPYC).", "r²SCAN+rVV10 first steps from several poses in the DFT code, 2 runs (50 atoms): 469 to 785 s each on 8 vCPUs (AMD EPYC, Intel Xeon).", "r²SCAN+rVV10 relaxation, 3 runs (50 atoms): 205 to 436 s each on 8 vCPUs (AMD EPYC).", "r²SCAN+rVV10 forces at displaced structures, for vibrations, in the DFT code (50 atoms): 993 s on 8 vCPUs (AMD EPYC).", "r²SCAN+rVV10 single point (50 atoms): 427 s on 8 vCPUs (AMD EPYC).", "rev-vdW-DF2 and RPBE single points (50 atoms): 169 s on 8 vCPUs (AMD EPYC).", "run in the DFT code that needed more memory, 2 runs: 1,694 to 2,467 s each on 8 vCPUs (AMD EPYC, Intel Xeon).", "HSE06 single point (50 atoms): 1,999 s on 16 vCPUs (Intel Xeon).", "ωB97M-V single point (50 atoms): 5,846 s on 16 vCPUs (Intel Xeon)."]}